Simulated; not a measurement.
{"formula": "La2Ag2O2TeSe", "space_group": "P4mm", "property": "point defect", "of": {"defect": "N on Se's site"}, "method": {"name": "HSE06 supercell at one k-point, with the atoms held where r²SCAN left them after a search in PBEsol, and corrected for its size", "program": "VASP 6.6.1, with our DFT code for the band gap and the permittivities, and pydefect 0.10.1 for the correction", "known_error": "Only two deep acceptors' levels were checked, which were 0.06 and 0.13 eV deeper than measured; it binds localised holes less deeply than our study in r²SCAN, by up to 2 eV in the widest gaps."}, "notes": ["Charges from +1 to −1 were calculated, in a supercell of 64 atoms whose images lie 11.8 Å apart. There, at one mean-value k-point, away from Γ, VASP relaxed eleven defect structures with PBEsol, and then, with r²SCAN, the best at each charge that the defect held. A relaxation stops, often at its first step in the second functional, once it is predicted to gain under 4 meV more in the first or 8 meV in the second, and that gain is counted. One that runs out of steps may have up to 50 meV left. The size correction (after Kumagai and Oba) uses a static permittivity of 17 to 23 by axis.", "Only the nearest neighbours are listed, so longer bonds may be left out.", "The remaining notes are on the crystal's structure and ground state.", "r²SCAN puts Cu's and Ag's filled d levels too high, so such a compound's gap is typically 0.6 to 1.1 eV too narrow, and can close.", "With spin–orbit coupling a gap in r²SCAN is usually too narrow, so it needn't be nearer the real one than the gap without."], "values": {"host_band_gap_eV": 2.05, "stable_charges": [0, -1], "further_charges_may_be_stable": true, "transition_levels": [{"charges": "0/-1", "above_valence_band_eV": 0.48, "below_conduction_band_eV": 1.56}]}, "structure": {"cell": {"a": 4.183, "c": 9.701}, "sites": [["Ag", "2c", 0.5, 0, 0], ["La", "1a", 0, 0, 0.3555], ["La", "1b", 0.5, 0.5, 0.5995], ["O", "2c", 0.5, 0, 0.4788], ["Te", "1a", 0, 0, 0.7943], ["Se", "1b", 0.5, 0.5, 0.1888]], "relaxed_in": "r²SCAN", "starting_structure": "a calculated one from the Open Quantum Materials Database"}, "ground_state": {"method": "r²SCAN", "program": "our DFT code", "energy_above_hull_meV_per_atom": 3, "magnetic_order": "none"}, "notes_on_the_results": {"notes": ["VASP then ran HSE06 on three of the defect's structures and on the perfect cell, with the atoms held. Those are the states that were stable in r²SCAN or might become so, and the hybrid hasn't tested any other charge. The valence-band top is the perfect cell's highest level, moved by r²SCAN's step from its k-point to the true top, and the gap of 2.0 eV is HSE06's by our DFT code. These values leave out spin–orbit coupling, which narrows the ground state's gap by 0.19 eV.", "As the Fermi level rises through the gap, the defect's charge goes from 0 to −1. (0/−1) lies 0.48 eV above the valence-band top and 1.56 eV below the conduction-band bottom. No positive state was found to be stable in the gap (but no starting structure put a second hole into the first one's distortion).", "Counting from the valence-band top, the study from r²SCAN's energies, in the same gap, has (0/−1) at 0.35 eV. That study's energy at a charge of 0 isn't plain r²SCAN's, whose self-interaction tends to spread a carrier. The trapped hole's energy is taken from its orbital, as calculated in the same structure without that carrier.", "At a charge of −1, it has 3 Ag at 2.21 to 2.41 Å and 2 La at 2.62 Å, where Se had 4 Ag at 2.78 Å and 4 La at 3.37 Å (of which 1 Ag is now 3.94 Å away and 2 La are now 3.86 Å away), and lies 0.8 Å off the site, and 2 Ag atoms have moved 0.7 to 1.0 Å towards the defect's site. At a charge of 0, with one unpaired electron and 66% of the atoms' spin on one N, it has 3 Ag at 2.24 to 2.37 Å and 2 La at 2.74 to 2.78 Å, where Se had 4 Ag at 2.78 Å and 4 La at 3.37 Å (of which 1 Ag is now 3.81 Å away and 2 La are now 3.96 Å away), and lies 0.8 Å off the site, and 2 Ag atoms have moved 0.7 to 0.8 Å towards the defect's site.", "With self-interaction taken out, the study in r²SCAN traps a hole 0.35 eV from the valence-band top, at a charge of 0. Methods can differ by half an eV or more on such a carrier, even on one structure."]}, "run_times": {"this_property": ["Our DFT code, r²SCAN single point (8 atoms, 64 k-points): 11 s on 4 vCPUs (AMD EPYC).", "Our DFT code, HSE06 single point with band energies (8 atoms, 64 k-points, bands at 1 k-point): 46 s on 16 vCPUs (AMD EPYC).", "Our DFT code, r²SCAN single point with band energies (8 atoms, 147 k-points, bands at 4 k-points): 12 s on 4 vCPUs (AMD EPYC).", "Our DFT code, r²SCAN DFPT Γ-point phonons, permittivity and Born charges with their ground state (8 atoms, 100 k-points, further k-points of its own for the field's response): 39 s on 16 vCPUs (AMD EPYC).", "pydefect, finite-size charge corrections, 13 runs: 2 to 3 s each on 4 vCPUs, summing to 27 s.", "Its runs, timed or not, include those on the perfect crystal, and the semilocal search for the defect's structures."]}}